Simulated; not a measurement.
{"title": "Diffusion of N through Ta₂C, as an interstitial", "series": ["Light impurities in Ta₂C, between the sites", "N in conducting carbides, between the sites"], "method": "Plane-wave PAW DFT in VASP 6.6.1, in a neutral periodic cell of the ideal crystal, of fixed size, with no spin–orbit coupling. The supercells have no spin, though PBEsol tested the guest's main structures for a moment. The learned potentials PET-OMat-S 1.0 and PET-MAD-S 1.6 proposed structures and shaped the optimiser's steps, and give none of the values. r²SCAN relaxed them with quicker settings: a coarse 2×2×2 k-mesh, a smearing of 0.2 eV, a cutoff of 400 eV, and softer PAW datasets, some with fewer semicore shells. Those also gave the guest's force constants, by central differences with the host held still. Its final energies are single points at 500 eV, with the recommended or harder datasets, on a 5×5×5 mesh in the coarse mesh's density (Harris's energy), extrapolated from a smearing of 0.1 eV to none. For those each structure was given any symmetry that it had within 0.1 Å, and stretched to those datasets' lattice, which was relaxed at 800 eV. r²SCAN+rVV10, PBEsol and RPBE gave single points at those structures on the coarse mesh, stretched to each one's own lattice (for r²SCAN+rVV10 only to first order, by the pressure), and take r²SCAN's correction for the mesh and its force constants. Each relaxed its own gases and elements.", "search": "Between them the potentials found 28 forms and tried 179 paths. r²SCAN's runs on those that could matter numbered 50 for single points, 1 for relaxations and 5 for searches for saddles. Each new saddle that converged was followed down to its ends. Twenty random cases were searched again, harder and from another seed but with the same potentials. They gave no path that was over 0.02 eV (1%) lower. The guest may push out a host atom that stays near, but the crystal has no other defect. In a real film, grain boundaries are often much faster than the lattice.", "definitions": "A migration barrier is the highest saddle of the lowest path found on which the guest can travel without end in those directions, over its lowest form. Directions are on the conventional cell's three axes. The diffusivity is a lone interstitial's, from harmonic transition-state theory for each hop found, summed over the crystal's network of them. It counts only the guest's own vibrations, and leaves out the host's, tunnelling, recrossing, expansion, melting and changes of phase. The theory fails where a barrier is under a few kT, and an error of 0.1 eV is 0.75 decades at 400 °C. The activation energy and D₀ are those of the tangent to ln D against 1/kT. The permeability is the interstitials' steady flux times a film's thickness, with 1 bar of each named gas on one side and no guest on the other. It assumes a dilute solution, surfaces in equilibrium with the gases, and that no compound of the guest forms, so under a reactive gas it's only a coefficient, to be scaled down to the guest's real activity. A relaxation volume is the defect's swelling of the crystal at a fixed shape: the rise in the cell's pressure times its volume, over the bulk modulus for an even scaling of the perfect crystal. A free crystal's can differ much where the crystal is anisotropic or its atoms shift under pressure, and a small one even in sign. The strain energy is roughly what the even swelling would release, and hasn't been taken off.", "known_errors": "The main method was set against measurements of B, C, N or O in compounds: 1 of its activation energies was off by 8% (0.17 eV too high). That had too few cases for a verdict. Any other quantity here is unchecked. In tests, a still finer mesh moved barriers by up to 0.04 eV (3%) in eight cases, harder datasets at 600 eV by up to 0.01 eV (1%) in six, and a self-consistent density by as much in five. The fine mesh's own correction can be 0.2 eV (about 10%), so the path that the coarse one chose may not be quite the lowest. The cell's size wasn't tested. Relaxation volumes come from the coarse mesh, and were up to 12% off for five interstitials, and probably about 20% for copper's vacancy, though one doubtful test gave 50%. A hop that seemed to lie well under the highest had only one single point, which can miss its top.", "doubts": ["Some of these results are doubtful; see the notes after them."], "host": {"name": "Ta₂C", "structure": "anti-CdI₂ type", "space_group": "P-3m1 (164)", "r²SCAN lattice constants, Å": [3.113, 3.113, 4.946], "r²SCAN bulk modulus, under a uniform stretch with no relaxation, GPa": 289, "supercell": "108 sites, about 12 Å or more from their images", "formation energy, eV per atom": {"r²SCAN": -0.72, "r²SCAN+rVV10": -0.72, "PBEsol": -0.66, "RPBE": -0.65}, "r²SCAN mean Bader charges, e": {"Ta": 0.97, "C": -1.94}}, "traps": "In r²SCAN, the C vacancy binds this guest by 3.20 eV. In r²SCAN, the Ta vacancy binds this guest by 1.26 eV. That vacancy isn't a plain one: with the guest a host atom leaves its site. Such traps lower the effective diffusivity, but not the steady permeation by interstitials.", "values": {"migration barrier within the (0 0 1) plane, eV": {"static": {"r²SCAN": 2.52, "r²SCAN+rVV10": 2.6, "PBEsol": 2.72, "RPBE": 2.33}, "with zero-point energies": {"r²SCAN": 2.52, "r²SCAN+rVV10": 2.59, "PBEsol": 2.72, "RPBE": 2.32}}, "migration barrier in all three dimensions, eV": {"static": {"r²SCAN": 3.96, "r²SCAN+rVV10": 4.03, "PBEsol": 3.91, "RPBE": 3.62}, "with zero-point energies": {"r²SCAN": 3.95, "r²SCAN+rVV10": 4.01, "PBEsol": 3.89, "RPBE": 3.6}}, "agreement": "r²SCAN, r²SCAN+rVV10, PBEsol and RPBE put the lowest static barrier from 2.33 to 2.72 eV, a spread of 15% of r²SCAN's value.", "diffusivity in the fastest direction": {"direction, in r²SCAN at 400 °C": "within the (0 0 1) plane", "log₁₀ D, with D in m²/s": {"100 °C": {"r²SCAN": -40.2, "r²SCAN+rVV10": -41.2, "PBEsol": -43.0, "RPBE": -37.6}, "400 °C": {"r²SCAN": -25.0, "r²SCAN+rVV10": -25.5, "PBEsol": -26.5, "RPBE": -23.6}, "800 °C": {"r²SCAN": -17.9, "r²SCAN+rVV10": -18.3, "PBEsol": -18.9, "RPBE": -17.0}}, "activation energy at 400 °C, eV": {"r²SCAN": 2.53, "r²SCAN+rVV10": 2.6, "PBEsol": 2.73, "RPBE": 2.34}, "log₁₀ D₀ at 400 °C, with D₀ in m²/s": {"r²SCAN": -6.1, "r²SCAN+rVV10": -6.1, "PBEsol": -6.1, "RPBE": -6.1}}, "diffusivity in the slowest direction": {"direction, in r²SCAN at 400 °C": "along [0 0 1]", "log₁₀ D, with D in m²/s": {"100 °C": {"r²SCAN": -58.9, "r²SCAN+rVV10": -59.8, "PBEsol": -58.1, "RPBE": -54.2}, "400 °C": {"r²SCAN": -35.2, "r²SCAN+rVV10": -35.6, "PBEsol": -34.6, "RPBE": -32.6}, "800 °C": {"r²SCAN": -24.2, "r²SCAN+rVV10": -24.5, "PBEsol": -23.8, "RPBE": -22.6}}, "activation energy at 400 °C, eV": {"r²SCAN": 3.93, "r²SCAN+rVV10": 4.0, "PBEsol": 3.9, "RPBE": 3.59}, "log₁₀ D₀ at 400 °C, with D₀ in m²/s": {"r²SCAN": -5.8, "r²SCAN+rVV10": -5.7, "PBEsol": -5.5, "RPBE": -5.7}}, "log₁₀ of the permeability in the fastest direction, in atoms m⁻¹ s⁻¹": {"under N₂": {"100 °C": {"r²SCAN": -0.7, "r²SCAN+rVV10": 0.5, "PBEsol": 3.0, "RPBE": -5.0}, "400 °C": {"r²SCAN": 7.5, "r²SCAN+rVV10": 8.2, "PBEsol": 9.6, "RPBE": 5.1}, "800 °C": {"r²SCAN": 11.4, "r²SCAN+rVV10": 11.8, "PBEsol": 12.7, "RPBE": 9.9}}, "under NH₃ and H₂": {"100 °C": {"r²SCAN": -3.9, "r²SCAN+rVV10": -2.8, "PBEsol": -3.5, "RPBE": -6.1}, "400 °C": {"r²SCAN": 8.3, "r²SCAN+rVV10": 8.9, "PBEsol": 8.5, "RPBE": 7.1}, "800 °C": {"r²SCAN": 14.1, "r²SCAN+rVV10": 14.5, "PBEsol": 14.3, "RPBE": 13.4}}}}, "the lowest form, in r²SCAN": {"form": "The guest lies 2.17 Å from the nearest site, which is one of Ta.", "guest's nearest atoms' distances, Å": {"Ta": [2.16, 2.16, 2.16, 2.16, 2.16, 2.16], "C": [2.61, 2.61]}, "guest's Bader charge, e": -1.75, "guest's Bader volume, Å³": 9.2, "quanta of the guest's vibrations, meV": [68, 68, 74], "relaxation volume, Å³": 2.4, "strain energy of the fixed cell, eV": 0.0, "atoms around the guest (x y z from it, Å)": "Ta 1.53 0.88 1.24; Ta 0.00 -1.77 1.24; Ta 1.53 -0.88 -1.24; Ta -1.53 0.88 1.24; Ta 0.00 1.77 -1.24; Ta -1.53 -0.88 -1.24; C 0.00 0.00 2.61; C 0.00 0.00 -2.61"}, "the highest saddle for travel within the (0 0 1) plane, in r²SCAN": {"on a hop in which": "the guest moves 1.86 Å", "form": "The guest lies 1.73 Å from the nearest site, which is one of Ta.", "guest's nearest atoms' distances, Å": {"Ta": [1.91, 1.94, 1.94]}, "guest's Bader charge, e": -1.56, "guest's Bader volume, Å³": 10.1, "quanta of the guest's vibrations across the path, meV": [98, 101], "relaxation volume, Å³": 8.5, "strain energy of the fixed cell, eV": 0.04, "atoms around the guest (x y z from it, Å)": "Ta 0.69 -0.40 -1.74; Ta -0.99 -1.41 0.91; Ta 0.72 1.56 0.91; C -0.96 0.55 2.26; Ta 2.15 -1.24 0.89; Ta -2.47 -0.37 -1.59; Ta -0.91 2.33 -1.59; Ta -2.45 1.42 0.92; C -0.93 0.53 -2.86; C 0.62 -2.17 2.15; C 2.19 0.54 2.15; Ta 0.61 -0.35 3.41"}, "the highest saddle for travel in all three dimensions, in r²SCAN": {"on a hop in which": "an atom of C moves 3.11 Å", "form": "The guest is on a site of C, 0.12 Å from its centre. An atom of C (3.0 Å from the guest) lies off the sites, or shares one.", "guest's nearest atoms' distances, Å": {"Ta": [2.13, 2.14, 2.2, 2.21, 2.21, 2.22]}, "guest's Bader charge, e": -1.77, "guest's Bader volume, Å³": 10.0, "quanta of the guest's vibrations, meV": [60, 64, 75], "relaxation volume, Å³": 8.4, "strain energy of the fixed cell, eV": 0.04, "atoms around the guest (x y z from it, Å)": "Ta 1.68 -0.85 0.99; Ta -1.57 0.87 -1.16; Ta 0.01 -1.84 -1.21; Ta 1.58 0.92 -1.24; Ta -1.46 -0.91 1.39; Ta -0.01 1.79 1.32; C 0.74 -1.41 2.56; C 1.55 2.67 0.07; C -3.09 -0.04 0.12; C -1.59 2.66 0.09; C -1.51 -2.71 0.11; C 1.59 -2.75 0.00; C 3.23 0.03 -0.07"}, "path": {"about": "These hops can be repeated without end, with any steps between forms that differ by under 0.35 Å, which are taken to have no barrier and aren't listed. Energies here are r²SCAN's with the quicker settings, which can be 0.1 eV or more off, over form A, which is the lowest. A form with no energy wasn't fully relaxed in DFT, and its shape may be a learned potential's.", "forms": {"A": {"energy, eV": 0.0, "form": "The guest lies 2.17 Å from the nearest site, which is one of Ta.", "guest's nearest atoms' distances, Å": {"Ta": [2.16, 2.16, 2.16, 2.16, 2.16, 2.16], "C": [2.61, 2.61]}}, "B": {"energy, eV": null, "form": "The guest lies 1.72 Å from the nearest site, which is one of Ta.", "guest's nearest atoms' distances, Å": {"Ta": [1.9, 1.98, 1.99, 1.99]}}}, "hops": [{"from": "A", "to": "B", "in which": "the guest moves 1.86 Å", "top, eV": 2.55}, {"from": "B", "to": "A", "in which": "the guest moves 1.86 Å", "top, eV": 2.55}]}, "notes_on_the_results": {"doubts": ["At a limiting saddle it's mostly the host's atoms that move, so its prefactor assumes a quantum of 20 meV for them.", "A hop for a further direction lies only a little under the highest by a single point, and its saddle wasn't converged, so that barrier might be higher."]}, "run_times": ["a perfect crystal, relaxed in r²SCAN in VASP, 4 runs (1 to 3 atoms): 60 to 359 s each on 32 vCPUs (AMD EPYC, Intel Xeon).", "a perfect crystal, relaxed in PBEsol in VASP, 3 runs (1 to 3 atoms): 49 to 291 s each on 32 vCPUs (AMD EPYC, Intel Xeon).", "a perfect crystal, relaxed in RPBE in VASP, 3 runs (1 to 3 atoms): 35 to 324 s each on 32 vCPUs (AMD EPYC, Intel Xeon).", "a perfect crystal, relaxed in r²SCAN+rVV10 in VASP, 3 runs (1 to 3 atoms): 68 to 536 s each on 32 vCPUs (AMD EPYC).", "a reference gas, relaxed in r²SCAN in VASP, with its vibrations, 3 runs (2 to 4 atoms): 197 to 542 s each on 16 vCPUs (AMD EPYC).", "a reference gas, relaxed in PBEsol in VASP, with its vibrations, 3 runs (2 to 4 atoms): 131 to 211 s each on 16 vCPUs (AMD EPYC).", "a reference gas, relaxed in RPBE in VASP, with its vibrations, 3 runs (2 to 4 atoms): 90 to 210 s each on 16 vCPUs (AMD EPYC).", "a reference gas, relaxed in r²SCAN+rVV10 in VASP, with its vibrations, 3 runs (2 to 4 atoms): 550 to 1,448 s each on 16 vCPUs (AMD EPYC).", "single points in r²SCAN and r²SCAN+rVV10 in VASP, with Bader charges by critic2, and r²SCAN's levels on the fine mesh, 5 runs (108 to 109 atoms): 2,847 to 9,356 s each on 32 vCPUs (AMD EPYC, Intel Xeon).", "a PBEsol single point in VASP, on the coarse mesh, 5 runs (108 to 109 atoms): 378 to 917 s each on 16 vCPUs (AMD EPYC, Intel Xeon).", "a RPBE single point in VASP, on the coarse mesh, 5 runs (108 to 109 atoms): 899 to 1,610 s each on 16 vCPUs (AMD EPYC, Intel Xeon).", "a search for forms and paths with the learned potential PET-OMat-S 1.0, which only proposes structures (109 atoms): 1,026 s on 8 vCPUs (AMD EPYC).", "a search for forms and paths with the learned potential PET-MAD-S 1.6, which only proposes structures (109 atoms): 1,268 s on 8 vCPUs (AMD EPYC).", "the choice of the next runs, with any further paths from the learned potential PET-OMat-S 1.0, 10 runs: 2 to 109 s each on 4 vCPUs (AMD EPYC).", "a r²SCAN single point in VASP, to screen a proposed structure, 50 runs (109 atoms): 295 to 1,332 s each on 16 vCPUs (AMD EPYC, Intel Xeon).", "a r²SCAN relaxation in VASP, with the guest's force constants (109 atoms): 1,297 s on 32 vCPUs (AMD EPYC).", "a r²SCAN search for a saddle in VASP, with the guest's force constants and a descent to its ends, 5 runs (109 atoms): 3,364 to 7,755 s each on 32 vCPUs (AMD EPYC, Intel Xeon).", "PBEsol single points in VASP, with and without spin, 2 runs (109 atoms): 1,771 to 1,859 s each on 16 vCPUs (AMD EPYC)."]}